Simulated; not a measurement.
{"series": "The resistance of grain boundaries in Cu (fcc): symmetric tilt about [001]", "what_changes": "the tilt angle, which is 0° on (100). A member keeps its usual name, which may be another description of the same boundary.", "about": "These values are gathered from the members' own records, and the series may have further members that aren't given here. A pair of members is compared in the methods that have both. The methods disagree on it if two put it in opposite orders, each by more than any stated margin, and it's otherwise too close to tell if one is within that margin. Signs are counted likewise. A percentage is null where the mean size is within the margin. Agreement between methods doesn't show that they're right.", "quantities": [{"quantity": "the specific resistance at 300 K, in fΩ m²", "methods_and_checks": ["Landauer transmission from plane-wave DFT, in r²SCAN, PBEsol and LAK (the meta-GGA of Lebeda, Aschebrock and Kümmel), across one flat, ordered boundary that r²SCAN relaxed from potentials' proposals. The resistance leaves out the perfect crystals' ballistic one. This method missed its lab check. As a share of what measured polycrystals show for each boundary crossed, which is itself uncertain by up to twofold, the median resistance of clean coincidence boundaries was about 90% in Al, 20% in Cu and 20% in Ni. Against less certain measurements it was about 50% in Au and 80% in Mo. Aluminium's coherent twin resisted 9 times as much as in its one measurement, in each of two programs. Earlier studies by this method missed too, as real boundaries in bulk metals resisted more than the calculated ones."], "members": [{"member": "Σ41 (910)[001] symmetric tilt boundary, at 12.7°", "r²SCAN": 0.072, "PBEsol": 0.0709, "LAK": 0.0744}, {"member": "Σ65 (810)[001] symmetric tilt boundary, at 14.2°", "note": "Few or none of the search's random starts led straight to this form, so a lower one may well exist. The bicrystal in which it was searched was distorted even in its grains' middles, so thicker grains may have another form.", "r²SCAN": 0.0782, "PBEsol": 0.0771, "LAK": 0.081}, {"member": "Σ25 (710)[001] symmetric tilt boundary, at 16.3°", "note": "Few or none of the search's random starts led straight to this form, so a lower one may well exist.", "r²SCAN": 0.0834, "PBEsol": 0.0826, "LAK": 0.0864}, {"member": "Σ37 (610)[001] symmetric tilt boundary, at 18.9°", "r²SCAN": 0.0933, "PBEsol": 0.0928, "LAK": 0.0967}, {"member": "Σ13 (510)[001] symmetric tilt boundary, at 22.6°", "r²SCAN": 0.111, "PBEsol": 0.111, "LAK": 0.115}, {"member": "Σ85 (920)[001] symmetric tilt boundary, at 25.1°", "r²SCAN": 0.122, "PBEsol": 0.121, "LAK": 0.126}, {"member": "Σ17 (410)[001] symmetric tilt boundary, at 28.1°", "r²SCAN": 0.127, "PBEsol": 0.126, "LAK": 0.132}, {"member": "Σ53 (720)[001] symmetric tilt boundary, at 31.9°", "r²SCAN": 0.139, "PBEsol": 0.138, "LAK": 0.143}, {"member": "Σ5 (310)[001] symmetric tilt boundary, at 36.9°", "r²SCAN": 0.153, "PBEsol": 0.152, "LAK": 0.157}, {"member": "Σ73 (830)[001] symmetric tilt boundary, at 41.1°", "r²SCAN": 0.154, "PBEsol": 0.152, "LAK": 0.158}, {"member": "Σ29 (520)[001] symmetric tilt boundary, at 43.6°", "r²SCAN": 0.147, "PBEsol": 0.147, "LAK": 0.151}, {"member": "Σ29 (730)[001] symmetric tilt boundary, at 46.4°", "r²SCAN": 0.15, "PBEsol": 0.148, "LAK": 0.154}, {"member": "Σ97 (940)[001] symmetric tilt boundary, at 47.9°", "r²SCAN": 0.149, "PBEsol": 0.147, "LAK": 0.153}, {"member": "Σ5 (210)[001] symmetric tilt boundary, at 53.1°", "r²SCAN": 0.142, "PBEsol": 0.14, "LAK": 0.146}, {"member": "Σ53 (950)[001] symmetric tilt boundary, at 58.1°", "r²SCAN": 0.138, "PBEsol": 0.136, "LAK": 0.142}, {"member": "Σ65 (740)[001] symmetric tilt boundary, at 59.5°", "r²SCAN": 0.134, "PBEsol": 0.132, "LAK": 0.137}, {"member": "Σ17 (530)[001] symmetric tilt boundary, at 61.9°", "r²SCAN": 0.137, "PBEsol": 0.135, "LAK": 0.141}, {"member": "Σ89 (850)[001] symmetric tilt boundary, at 64.0°", "r²SCAN": 0.128, "PBEsol": 0.126, "LAK": 0.132}, {"member": "Σ13 (320)[001] symmetric tilt boundary, at 67.4°", "r²SCAN": 0.118, "PBEsol": 0.116, "LAK": 0.121}, {"member": "Σ37 (750)[001] symmetric tilt boundary, at 71.1°", "r²SCAN": 0.0943, "PBEsol": 0.0932, "LAK": 0.0964}, {"member": "Σ25 (430)[001] symmetric tilt boundary, at 73.7°", "r²SCAN": 0.0798, "PBEsol": 0.0795, "LAK": 0.081}, {"member": "Σ41 (540)[001] symmetric tilt boundary, at 77.3°", "note": "Few or none of the search's random starts led straight to this form, so a lower one may well exist. The bicrystal in which it was searched was distorted even in its grains' middles, so thicker grains may have another form.", "r²SCAN": 0.0577, "PBEsol": 0.0576, "LAK": 0.0593}, {"member": "Σ61 (650)[001] symmetric tilt boundary, at 79.6°", "note": "Few or none of the search's random starts led straight to this form, so a lower one may well exist. The bicrystal in which it was searched was distorted even in its grains' middles, so thicker grains may have another form.", "r²SCAN": 0.0509, "PBEsol": 0.0508, "LAK": 0.0529}, {"member": "Σ85 (760)[001] symmetric tilt boundary, at 81.2°", "note": "Few or none of the search's random starts led straight to this form, so a lower one may well exist. The bicrystal in which it was searched was distorted even in its grains' middles, so thicker grains may have another form.", "r²SCAN": 0.0456, "PBEsol": 0.0453, "LAK": 0.0469}], "agreement": {"margin": 0.005, "all methods": {"on_each_member's_sign": {"agree": 24, "disagree": 0}, "on_each_pair's_order": {"agree": 246, "disagree": 0, "too_close_to_tell": 30}}, "PBEsol against r²SCAN": {"on_each_member's_sign": {"agree": 24, "disagree": 0}, "on_each_pair's_order": {"agree": 248, "disagree": 0, "too_close_to_tell": 28}, "mean_difference": -0.00114, "mean_absolute_difference_as_percent_of_the_mean_size": 1.0, "mean_absolute_difference_in_changes_between_members_as_percent_of_their_mean_size": 2.2}, "LAK against r²SCAN": {"on_each_member's_sign": {"agree": 24, "disagree": 0}, "on_each_pair's_order": {"agree": 250, "disagree": 0, "too_close_to_tell": 26}, "mean_difference": 0.00328, "mean_absolute_difference_as_percent_of_the_mean_size": 2.9, "mean_absolute_difference_in_changes_between_members_as_percent_of_their_mean_size": 2.8}}}]}